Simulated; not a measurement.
{"series": "elimination from an adsorbed fragment, as the site's atoms change (reaction: SnH₃* → SnH* + H₂(g); crystal: Si; face: (110); cover of the other sites: H; site: two bonded surface atoms)", "what_changes": "the site's atoms", "about": "These values are gathered from the members' own records, and the series may have further members that aren't given here. A pair of members is compared in the methods that have both. The methods disagree on it if two put it in opposite orders, each by more than any stated margin, and it's otherwise too close to tell if one is within that margin. Signs are counted likewise. A percentage is null where the mean size is within the margin. Agreement between methods doesn't show that they're right.", "quantities": [{"quantity": "the barrier from the lowest earlier minimum on the surface to the saddle, in eV", "methods_and_checks": ["Plane-wave PAW DFT on slabs in the DFT code, with no zero-point terms. A learned potential proposed the structures, r²SCAN+rVV10 converged them, and any other method is a single point on those. This sort of step hasn't been checked against measurements. Where 17 of our saddles' energies from the gas were set against experiments, mostly for small molecules on silicon and metals, r²SCAN+rVV10 was off by 0.38 eV on average (70% of their mean size), and too low in 16. On the same structures the error was 0.30 eV (55%) in rev-vdW-DF2, 0.28 eV (51%) in RPBE. RPBE has no dispersion term, so can put a state that dispersion binds, as it does a large adsorbed molecule, far too high. The methods' agreement is therefore also counted without it. A value “on a cluster” is a hybrid's on the slab, corrected to the named method on a cluster that is cut from it, and so isn't independent of that hybrid's."], "members": [{"member": "at two bonded surface atoms (Ge–SnH₃ and Ge–H)", "note": "Its own record lists a doubt.", "r²SCAN+rVV10": 1.37, "CCSD(T) on a cluster": 1.5, "HSE06-D3(BJ)": 1.43, "rev-vdW-DF2": 1.19, "RPBE": 1.25, "ωB97M-V": 1.59}, {"member": "at two bonded surface atoms (Si–SnH₃ and Si–H)", "note": "Its own record lists a doubt.", "r²SCAN+rVV10": 1.36, "CCSD(T) on a cluster": 1.52, "HSE06-D3(BJ)": 1.41, "rev-vdW-DF2": 1.17, "RPBE": 1.22, "ωB97M-V": 1.59}], "agreement": {"margin": 0.03, "all methods but CCSD(T) on a cluster and RPBE": {"on_each_member's_sign": {"agree": 2, "disagree": 0}, "on_each_pair's_order": {"agree": 0, "disagree": 0, "too_close_to_tell": 1}}, "all methods": {"on_each_member's_sign": {"agree": 2, "disagree": 0}, "on_each_pair's_order": {"agree": 0, "disagree": 0, "too_close_to_tell": 1}}, "HSE06-D3(BJ) against r²SCAN+rVV10": {"on_each_member's_sign": {"agree": 2, "disagree": 0}, "on_each_pair's_order": {"agree": 0, "disagree": 0, "too_close_to_tell": 1}, "mean_difference": 0.055, "mean_absolute_difference_as_percent_of_the_mean_size": 4.0, "mean_absolute_difference_in_changes_between_members_as_percent_of_their_mean_size": null}, "rev-vdW-DF2 against r²SCAN+rVV10": {"on_each_member's_sign": {"agree": 2, "disagree": 0}, "on_each_pair's_order": {"agree": 0, "disagree": 0, "too_close_to_tell": 1}, "mean_difference": -0.185, "mean_absolute_difference_as_percent_of_the_mean_size": 13.6, "mean_absolute_difference_in_changes_between_members_as_percent_of_their_mean_size": null}, "ωB97M-V against r²SCAN+rVV10": {"on_each_member's_sign": {"agree": 2, "disagree": 0}, "on_each_pair's_order": {"agree": 0, "disagree": 0, "too_close_to_tell": 1}, "mean_difference": 0.225, "mean_absolute_difference_as_percent_of_the_mean_size": 16.5, "mean_absolute_difference_in_changes_between_members_as_percent_of_their_mean_size": null}, "CCSD(T) on a cluster against r²SCAN+rVV10": {"on_each_member's_sign": {"agree": 2, "disagree": 0}, "on_each_pair's_order": {"agree": 0, "disagree": 0, "too_close_to_tell": 1}, "mean_difference": 0.145, "mean_absolute_difference_as_percent_of_the_mean_size": 10.6, "mean_absolute_difference_in_changes_between_members_as_percent_of_their_mean_size": null}, "RPBE against r²SCAN+rVV10": {"on_each_member's_sign": {"agree": 2, "disagree": 0}, "on_each_pair's_order": {"agree": 0, "disagree": 0, "too_close_to_tell": 1}, "mean_difference": -0.13, "mean_absolute_difference_as_percent_of_the_mean_size": 9.5, "mean_absolute_difference_in_changes_between_members_as_percent_of_their_mean_size": null}}}, {"quantity": "the largest rise on the whole way from the reactants to the products, any desorption included, in eV", "methods_and_checks": ["Plane-wave PAW DFT on slabs in the DFT code, with no zero-point terms. A learned potential proposed the structures, r²SCAN+rVV10 converged them, and any other method is a single point on those. This sort of step hasn't been checked against measurements. Where 17 of our saddles' energies from the gas were set against experiments, mostly for small molecules on silicon and metals, r²SCAN+rVV10 was off by 0.38 eV on average (70% of their mean size), and too low in 16. On the same structures the error was 0.30 eV (55%) in rev-vdW-DF2, 0.28 eV (51%) in RPBE. RPBE has no dispersion term, so can put a state that dispersion binds, as it does a large adsorbed molecule, far too high. The methods' agreement is therefore also counted without it. A value “on a cluster” is a hybrid's on the slab, corrected to the named method on a cluster that is cut from it, and so isn't independent of that hybrid's."], "members": [{"member": "at two bonded surface atoms (Ge–SnH₃ and Ge–H)", "note": "Its own record lists a doubt.", "r²SCAN+rVV10": 1.37, "CCSD(T) on a cluster": 1.5, "HSE06-D3(BJ)": 1.43, "rev-vdW-DF2": 1.19, "RPBE": 1.25, "ωB97M-V": 1.59}, {"member": "at two bonded surface atoms (Si–SnH₃ and Si–H)", "note": "Its own record lists a doubt.", "r²SCAN+rVV10": 1.36, "CCSD(T) on a cluster": 1.52, "HSE06-D3(BJ)": 1.41, "rev-vdW-DF2": 1.17, "RPBE": 1.22, "ωB97M-V": 1.59}], "agreement": {"margin": 0.03, "all methods but CCSD(T) on a cluster and RPBE": {"on_each_member's_sign": {"agree": 2, "disagree": 0}, "on_each_pair's_order": {"agree": 0, "disagree": 0, "too_close_to_tell": 1}}, "all methods": {"on_each_member's_sign": {"agree": 2, "disagree": 0}, "on_each_pair's_order": {"agree": 0, "disagree": 0, "too_close_to_tell": 1}}, "HSE06-D3(BJ) against r²SCAN+rVV10": {"on_each_member's_sign": {"agree": 2, "disagree": 0}, "on_each_pair's_order": {"agree": 0, "disagree": 0, "too_close_to_tell": 1}, "mean_difference": 0.055, "mean_absolute_difference_as_percent_of_the_mean_size": 4.0, "mean_absolute_difference_in_changes_between_members_as_percent_of_their_mean_size": null}, "rev-vdW-DF2 against r²SCAN+rVV10": {"on_each_member's_sign": {"agree": 2, "disagree": 0}, "on_each_pair's_order": {"agree": 0, "disagree": 0, "too_close_to_tell": 1}, "mean_difference": -0.185, "mean_absolute_difference_as_percent_of_the_mean_size": 13.6, "mean_absolute_difference_in_changes_between_members_as_percent_of_their_mean_size": null}, "ωB97M-V against r²SCAN+rVV10": {"on_each_member's_sign": {"agree": 2, "disagree": 0}, "on_each_pair's_order": {"agree": 0, "disagree": 0, "too_close_to_tell": 1}, "mean_difference": 0.225, "mean_absolute_difference_as_percent_of_the_mean_size": 16.5, "mean_absolute_difference_in_changes_between_members_as_percent_of_their_mean_size": null}, "CCSD(T) on a cluster against r²SCAN+rVV10": {"on_each_member's_sign": {"agree": 2, "disagree": 0}, "on_each_pair's_order": {"agree": 0, "disagree": 0, "too_close_to_tell": 1}, "mean_difference": 0.145, "mean_absolute_difference_as_percent_of_the_mean_size": 10.6, "mean_absolute_difference_in_changes_between_members_as_percent_of_their_mean_size": null}, "RPBE against r²SCAN+rVV10": {"on_each_member's_sign": {"agree": 2, "disagree": 0}, "on_each_pair's_order": {"agree": 0, "disagree": 0, "too_close_to_tell": 1}, "mean_difference": -0.13, "mean_absolute_difference_as_percent_of_the_mean_size": 9.5, "mean_absolute_difference_in_changes_between_members_as_percent_of_their_mean_size": null}}}, {"quantity": "the reaction energy, in eV", "methods_and_checks": ["Plane-wave PAW DFT on slabs in the DFT code, with no zero-point terms. A learned potential proposed the structures, r²SCAN+rVV10 converged them, and any other method is a single point on those. This sort of step hasn't been checked against measurements. Where 17 of our saddles' energies from the gas were set against experiments, mostly for small molecules on silicon and metals, r²SCAN+rVV10 was off by 0.38 eV on average (70% of their mean size), and too low in 16. On the same structures the error was 0.30 eV (55%) in rev-vdW-DF2, 0.28 eV (51%) in RPBE. RPBE has no dispersion term, so can put a state that dispersion binds, as it does a large adsorbed molecule, far too high. The methods' agreement is therefore also counted without it. A value “on a cluster” is a hybrid's on the slab, corrected to the named method on a cluster that is cut from it, and so isn't independent of that hybrid's."], "members": [{"member": "at two bonded surface atoms (Ge–SnH₃ and Ge–H)", "note": "Its own record lists a doubt.", "r²SCAN+rVV10": 0.56, "CCSD(T) on a cluster": 0.6, "HSE06-D3(BJ)": 0.56, "rev-vdW-DF2": 0.31, "RPBE": 0.27, "ωB97M-V": 0.72}, {"member": "at two bonded surface atoms (Si–SnH₃ and Si–H)", "note": "Its own record lists a doubt.", "r²SCAN+rVV10": 0.58, "CCSD(T) on a cluster": 0.58, "HSE06-D3(BJ)": 0.55, "rev-vdW-DF2": 0.34, "RPBE": 0.28, "ωB97M-V": 0.69}], "agreement": {"margin": 0.03, "all methods but CCSD(T) on a cluster and RPBE": {"on_each_member's_sign": {"agree": 2, "disagree": 0}, "on_each_pair's_order": {"agree": 0, "disagree": 0, "too_close_to_tell": 1}}, "all methods": {"on_each_member's_sign": {"agree": 2, "disagree": 0}, "on_each_pair's_order": {"agree": 0, "disagree": 0, "too_close_to_tell": 1}}, "HSE06-D3(BJ) against r²SCAN+rVV10": {"on_each_member's_sign": {"agree": 2, "disagree": 0}, "on_each_pair's_order": {"agree": 0, "disagree": 0, "too_close_to_tell": 1}, "mean_difference": -0.015, "mean_absolute_difference_as_percent_of_the_mean_size": 2.6, "mean_absolute_difference_in_changes_between_members_as_percent_of_their_mean_size": null}, "rev-vdW-DF2 against r²SCAN+rVV10": {"on_each_member's_sign": {"agree": 2, "disagree": 0}, "on_each_pair's_order": {"agree": 0, "disagree": 0, "too_close_to_tell": 1}, "mean_difference": -0.245, "mean_absolute_difference_as_percent_of_the_mean_size": 43.0, "mean_absolute_difference_in_changes_between_members_as_percent_of_their_mean_size": null}, "ωB97M-V against r²SCAN+rVV10": {"on_each_member's_sign": {"agree": 2, "disagree": 0}, "on_each_pair's_order": {"agree": 0, "disagree": 0, "too_close_to_tell": 1}, "mean_difference": 0.135, "mean_absolute_difference_as_percent_of_the_mean_size": 23.7, "mean_absolute_difference_in_changes_between_members_as_percent_of_their_mean_size": null}, "CCSD(T) on a cluster against r²SCAN+rVV10": {"on_each_member's_sign": {"agree": 2, "disagree": 0}, "on_each_pair's_order": {"agree": 0, "disagree": 0, "too_close_to_tell": 1}, "mean_difference": 0.02, "mean_absolute_difference_as_percent_of_the_mean_size": 3.5, "mean_absolute_difference_in_changes_between_members_as_percent_of_their_mean_size": null}, "RPBE against r²SCAN+rVV10": {"on_each_member's_sign": {"agree": 2, "disagree": 0}, "on_each_pair's_order": {"agree": 0, "disagree": 0, "too_close_to_tell": 1}, "mean_difference": -0.295, "mean_absolute_difference_as_percent_of_the_mean_size": 51.8, "mean_absolute_difference_in_changes_between_members_as_percent_of_their_mean_size": null}}}]}